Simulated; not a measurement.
{"formula": "SbO2", "space_group": "Pna2_1", "property": "spin–orbit splittings at the band edges", "method": {"name": "r²SCAN with spin–orbit coupling", "program": "dft", "known_error": "In our tests on 11 semiconductors with no atom heavier than tellurium, r²SCAN's split-off energies were typically 5% under the measured ones (in Carrier and Wei, arXiv:cond-mat/0403409), while its gaps are usually too narrow, and its spin splittings have had only one test against measurement (Sakano et al., arXiv:1205.3005)."}, "notes": ["The bands, and so the gap, were made self-consistent with spin–orbit coupling, with no atom moved.", "Coordinates of k are in the reciprocal axes of the conventional cell.", "The remaining notes are on the crystal's structure and ground state.", "The gap in r²SCAN is typically 20 to 30% too narrow, by our tests."], "structure": {"cell": {"a": 5.458, "b": 4.839, "c": 11.852}, "sites": [["Sb", "4a", 0.0228, 0.0378, 0], ["Sb", "4a", 0.1303, 0.5011, 0.2485], ["O", "4a", 0.0772, 0.8011, 0.8051], ["O", "4a", 0.1502, 0.6658, 0.4064], ["O", "4a", 0.1537, 0.2976, 0.6925], ["O", "4a", 0.1811, 0.34, 0.0942]], "relaxed_in": "r²SCAN", "starting_structure": "a measured one from the Crystallography Open Database"}, "values": {"r²SCAN_gap_without_the_coupling_eV": 2.62, "r²SCAN_gap_with_the_coupling_eV": 2.62, "valence_top_at": "Γ", "conduction_bottom_at": "near k = (0, 0, 0.33)", "valence_spin_splitting_meV": 0, "valence_spin_splitting_coefficient_α_eV_Å": "under 0.05", "conduction_spin_splitting_meV": 0}, "measured": ["Measured: band gap 3.26 eV (powder, UV-vis absorption at room temperature)."], "ground_state": {"method": "r²SCAN", "program": "dft", "energy_above_hull_meV_per_atom": 0, "magnetic_order": "none"}, "notes_on_the_results": {"notes": ["Without the coupling, neither edge is a threefold level that lies clear of the other bands, so no split-off energy is given.", "Spins at the valence edge: the band's two branches lie within 1 meV of each other. Near Γ they have no splitting that is linear in k, or one with a coefficient under 0.05 eV Å. The fit gives about 0.011, which is too small to be resolved here.", "Spins at the conduction edge: the band's two branches lie within 1 meV of each other. The edge lies 0.088 Å⁻¹ from the zone-boundary point k = (0, 0, 0.5), where time reversal makes them meet, and 20 meV lower than the band there. That is more than the splitting, so the edge has been moved by something else, and no linear coefficient describes it."]}, "run_times": {"this_property": ["r²SCAN+SOC single point with band energies (24 atoms, 32 k-points, with a search for the band edges over many further k-points): 1.7 min on 16 vCPUs (AMD EPYC)."]}}